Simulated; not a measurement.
{"formula": "LaYB12", "space_group": "P4/mmm", "property": "Bader charges", "method": {"name": "r²SCAN, with Bader's analysis of the density", "program": "our DFT code", "known_error": "In our tests on over 100 crystals, our DFT code's and VASP's mean charges of an element differed by 0.01 e in the median, and by about 0.3 e at most, in perchlorates, where our DFT code's match a calculation with all the electrons."}, "notes": ["A Bader charge is not an oxidation state: in a salt it's usually smaller, and in an alloy it also counts how the atoms share the space.", "Our own script averages the atoms' charges, and gives any maximum of the density on a bond between two like atoms of a non-metal or metalloid to those atoms.", "Electrons between the atoms, as in an electride, count as an atom's unless the density has a maximum there."], "structure": {"cell": {"a": 4.122, "c": 8.24}, "sites": [["La", "1a", 0, 0, 0], ["Y", "1b", 0, 0, 0.5], ["B", "2h", 0.5, 0.5, 0.101], ["B", "2h", 0.5, 0.5, 0.4015], ["B", "8t", 0.1995, 0.5, 0.2527]], "relaxed_in": "r²SCAN", "starting_structure": "a calculated one from the Alexandria database"}, "values": {"mean_charges_e": {"La": 1.75, "Y": 1.94, "B": -0.31}, "mean_basin_volumes_Å3": {"La": 19.5, "Y": 15.2, "B": 8.8}}, "ground_state": {"method": "r²SCAN", "program": "our DFT code", "energy_above_hull_meV_per_atom": 8, "magnetic_order": "none"}, "run_times": {"this_property": ["Our DFT code, r²SCAN single point with Bader charges (14 atoms, 576 k-points): 24 s on 4 vCPUs (AMD EPYC)."]}}